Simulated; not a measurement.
{"formula": "NiRuTeO6", "space_group": "P-31c", "property": "relaxed structure and formation energy", "method": {"name": "r²SCAN+U (U = 2.4 eV on Ni)", "program": "dft", "known_error": "On oxides and halides with a U in our tests, it missed measured formation enthalpies by 0.03 eV per atom and volumes by 1% on average. Its competing phases and elements may have used any of our builds. Put on one zero, their energies agreed within 0.13 meV per atom in nine of ten, but about one magnetic run in fifty ended in another state."}, "notes": ["A learned potential took the relaxation's first steps, and DFT finished it. No distortion of lower symmetry was looked for, except any that an order of spins or orbitals brings, so the crystal may be unstable against one.", "The values with spin–orbit coupling rest on a further run, with no atom moved and the spins started along c. All the others leave it out.", "The hull is built from a list of measured and predicted phases of these elements, in the same method. Most of those were relaxed by a learned potential and then loosely by DFT, which in a few left the potential's cell as it was.", "The energies of the metals with a U, and of O₂, F₂ and Cl₂, each have a shift that is fitted to measured formation enthalpies.", "Our list of phases has no other structure of this formula, so none was compared.", "The magnetic orders were compared without spin–orbit coupling, which is strong on Ru, and can change which is lowest.", "r²SCAN+U can choose the wrong magnetic order, or give one to a crystal that really has none."], "caution": "Some of these results are doubtful; see the notes after them.", "structure": {"cell": {"a": 5.115, "c": 8.743}, "sites": [["Ni", "2b", 0, 0, 0], ["Ru", "2c", "1/3", "2/3", 0.25], ["Te", "2d", "2/3", "1/3", 0.25], ["O", "12i", 0.0032, 0.3498, 0.6309]], "relaxed_in": "r²SCAN+U (U = 2.4 eV on Ni)", "before_relaxation": {"source": "a calculated one from the Alexandria database", "space_group": "P-31c", "cell": {"a": 5.194, "c": 8.869}, "sites": [["Ni", "2b", 0, 0, 0], ["Ru", "2c", "1/3", "2/3", 0.25], ["Te", "2d", "2/3", "1/3", 0.25], ["O", "12i", 0.0003, 0.3481, 0.6313]]}}, "values": {"formation_energy_eV_per_atom": -1.17, "energy_above_hull_meV_per_atom": 73, "band_gap_eV": 0.0, "states_at_fermi_level_per_eV_per_atom": 0.11, "unenhanced_sommerfeld_coefficient_mJ_per_K2_per_mol_of_atoms": 0.27, "density_g_per_cm3": 6.43, "volume_Å3_per_atom": 11.01, "magnetic_order": "ferrimagnetic", "kind_of_order_is_decided_in_this_method": true, "net_moment_μB_per_formula_unit": 0.0, "formation_energy_with_spin_orbit_eV_per_atom": -1.163, "band_gap_with_spin_orbit_eV": 0.0, "states_at_fermi_level_with_spin_orbit_per_eV_per_atom": 0.12, "dimensions_of_bonding": 3, "is_polar": false, "nearest_neighbours_Å": {"Te–O": 1.96, "Ru–O": 1.98, "Ni–O": 2.12}, "neighbours": {"Ni": "6 O at 2.12 Å [NiO₆ octahedron, angles 86 to 94°]", "Ru": "6 O at 1.98 Å [RuO₆ octahedron, angles 82 to 95°]", "Te": "6 O at 1.96 Å [TeO₆ octahedron, angles 83 to 94°]", "O": "1 Te at 1.96 Å, 1 Ru at 1.98 Å and 1 Ni at 2.12 Å"}, "shortest_distances_of_other_pairs_Å": {"Ni–Ru": 3.67}, "lowest_mixture_of_other_formulas": [{"formula": "NiTeO4", "space_group": "P2_1/c", "share_of_atoms": 0.667, "formation_energy_eV_per_atom": -1.219, "structure_is_from": "the Materials Project"}, {"formula": "RuO2", "space_group": "P4_2/mnm", "share_of_atoms": 0.333, "formation_energy_eV_per_atom": -1.292, "structure_is_from": "the Materials Project"}], "energy_above_that_mixture_meV_per_atom": 73}, "notes_on_the_results": {"notes": ["The states at the Fermi level are averaged over about 0.1 eV. Its bands overlap so little that this average may be what gives it most of them, so they and the Sommerfeld coefficient are only rough.", "Through its 6 O, Ni shares corners with 6 Ru and 6 Te. Through its 6 O, Ru shares edges with 3 Te, and corners with 6 Ni. Through its 6 O, Te shares edges with 3 Ru, and corners with 6 Ni.", "The formation energy is relative to Ni's fitted energy, hcp Ru, trigonal Te and O₂'s fitted energy.", "The Ru ions lie on a symmetry axis and, by a rough count from the net moment, may have their d level partly filled, and no run started from a Jahn–Teller distortion that alternates from ion to ion. So r²SCAN+U could have missed a gap that needs such a distortion, or an order of the orbitals or charges.", "Occupations of the d shells' natural orbitals, out of 1 for each spin, with U = 2.4 eV on Ni: Ni, majority 1.00 × 3, 0.99 × 2 and minority 1.00 × 3, 0.12 × 2.", "The electrons with a U may settle in several states, and this is the lowest that a search found in this cell.", "It has no gap, as the valence and conduction bands overlap, by at least 0.11 eV.", "With spin–orbit coupling it has no gap, as the valence and conduction bands, of both spins together, overlap by at least 0.12 eV. Without it there is none, as they overlap by at least 0.11 eV. The two overlaps come from different k-points, so a change in them needn't all be the coupling's.", "The crystal comes out as a metal with its U, which suits insulators: a U favours moments, and an order of charges or orbitals that would open a gap can be missed."]}, "run_times": {"relaxation_and_ground_state": ["The learned potential PET-OMat, first guess at the structure, which DFT may not use (18 atoms): 12 s on 4 vCPUs (AMD EPYC).", "r²SCAN+U single point, 5 runs (18 atoms): from 8 s (48 k-points, spin-polarised, light settings) to 16 s (196 k-points, light settings) on 4 vCPUs (AMD EPYC), summing to 64 s.", "r²SCAN+U single point, 14 runs (spin-polarised): from 9 s (18 atoms, 196 k-points, light settings) to 98 s (36 atoms, 160 k-points) on 16 vCPUs (AMD EPYC), summing to 7.0 min.", "r²SCAN+U search for the lowest filling of the orbitals, 2 runs (18 atoms, 18 k-points, spin-polarised, light settings): 8 to 69 s each on 4 vCPUs (AMD EPYC).", "r²SCAN+U relaxation, 4 runs (spin-polarised): from 24 s (18 atoms, 320 k-points, 5 steps) to 1.7 min (36 atoms, 54 k-points, 9 steps) on 16 vCPUs (AMD EPYC), summing to 3.9 min.", "r²SCAN+U single point with band energies, 5 runs (18 atoms, 600 k-points, spin-polarised): from 22 s (bands at 27 k-points) to 50 s (bands at 475 k-points) on 16 vCPUs (AMD EPYC), summing to 2.5 min.", "r²SCAN+U single point with density of states (18 atoms, 144 k-points, 1,152-point k-mesh for the density of states, spin-polarised): 18 s on 16 vCPUs (AMD EPYC).", "r²SCAN+U+SOC single point with density of states (18 atoms, 144 k-points, 1,152-point k-mesh for the density of states): 67 s on 16 vCPUs (AMD EPYC).", "r²SCAN+U+SOC single point with band energies (18 atoms, 144 k-points, bands at 19 k-points): 26 s on 16 vCPUs (AMD EPYC).", "Together these used 4.2 vCPU-hours."]}}